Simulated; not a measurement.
{"formula": "Ba2Au6ZnAl", "space_group": "R-3m", "property": "orbital make-up of the electronic states", "method": {"name": "r²SCAN, with Löwdin's projections of the states", "program": "our DFT code", "known_error": "In our tests on 61 crystals, our DFT code and VASP agreed within 0.05 eV on a centre and 1 point on a share nine times in ten, but another choice of orbitals often changes a share by 10 to 60% of itself, and typically moves a centre by 0.1 eV, or by 0.3 for an early metal's d and 0.7 for a metal's p."}, "notes": ["Our DFT code projects the states on free atoms' orbitals, made orthogonal by Löwdin's method, and our own script averages over energy, so counts and shares are approximate.", "A shell's centre is the mean energy of the middle 80% of its filled states, over all its element's atoms, and its marks are the means around their 10% and 90% points. Its count includes its share of the bonds, so a formally empty shell has one too.", "In our tests against measurement (in arXiv:1505.05245 and arXiv:2007.11150), r²SCAN put the d states of Zn and Cd 1.6 to 3.2 eV too high.", "Energies are from the Fermi level, and states are counted down to −12 eV, or −17 for Ba 5p, Zn 3d and Al 3p. A shell may have gaps between its marks, so its centre is a mean and needn't be a level. Weight in a distant band can pull a mark far out, and the centre too.", "Densities of states are of both spins, and are converged to about 5%, except beside narrow peaks and in dips. Those at the Fermi level are averaged over about 0.1 eV, so beside a steep edge they take in its tail.", "The empty d shell of Ba is projected on for the shares, and not for the counts.", "The d shell of Ba is wide enough to take in part of the neighbours' states, so its weight at the Fermi level can be too high.", "These states are calculated without spin–orbit coupling, which would split Au 5d and Ba 5p."], "caution": "Some of these results are doubtful; see the notes after them.", "values": {"filled_shells": {"Ba 5p": {"electrons_per_atom": 6.0, "centre_eV": -14.17, "lower_mark_eV": -14.3, "upper_mark_eV": -14.0}, "Au 5d": {"electrons_per_atom": 9.8, "centre_eV": -4.64, "lower_mark_eV": -6.0, "upper_mark_eV": -3.5}, "Zn 3d": {"electrons_per_atom": 10.0, "centre_eV": -7.6, "lower_mark_eV": -8.0, "upper_mark_eV": -6.5}, "Al 3p": {"electrons_per_atom": 2.8, "centre_eV": -3.47, "lower_mark_eV": -6.8, "upper_mark_eV": -0.7}}, "states_at_the_fermi_level_per_eV_per_atom": 0.4, "mean_states_per_eV_per_atom_in_ranges_from_the_fermi_level": {"−1.5 to 0 eV": 0.27, "−0.3 to 0 eV": 0.4, "0 to 0.3 eV": 0.38, "0 to 1.5 eV": 0.46}, "shares_at_the_fermi_level_percent": {"Ba 5d": 29, "Al 3p": 9, "Au 5d": 9, "the rest": 53}, "states_at_the_fermi_level_per_eV_per_atom_of_its_element": {"Ba 5d": 0.57, "Au 5d": 0.061, "Zn 3d": 0.011, "Al 3p": 0.38}}, "structure": {"cell": {"a": 6.86, "c": 17.914}, "sites": [["Ba", "6c", 0, 0, 0.2821], ["Au", "18h", 0.1399, 0.8601, 0.1105], ["Zn", "3a", 0, 0, 0], ["Al", "3b", 0, 0, 0.5]], "relaxed_in": "r²SCAN", "starting_structure": "a calculated one from the Alexandria database"}, "ground_state": {"method": "r²SCAN", "program": "our DFT code", "energy_above_hull_meV_per_atom": 53, "magnetic_order": "none"}, "notes_on_the_results": {"notes": ["Within 1.5 eV of the Fermi level the density of states, per eV and atom and averaged over about 0.1 eV, is highest (0.65) at +1.15 eV. Within 1.5 eV of the Fermi level it is lowest (0.19) at −1.00 eV.", "The rest of the states lies in shells that aren't named, such as most elements' outer s, or in no orbital, as between the atoms. At the Fermi level it is so large that the named shells are a poor description. Most metals' empty p shells aren't projected on, so their neighbours' counts and shares take in part of that weight."]}, "run_times": {"this_property": ["Our DFT code, r²SCAN single point with density of states, 2 runs (10 atoms, 7×7×7 k-mesh, 12×12×12 k-mesh for the density of states): 26 to 27 s each on 16 vCPUs (AMD EPYC).", "Of these, the runs added for the analysis of the shells (methods run: r²SCAN) used 6.9 vCPU-minutes.", "Of these, the runs added for the analysis of the Fermi level (methods run: r²SCAN) used 7.2 vCPU-minutes.", "A calculation may also rest on runs that weren't added for it."]}}